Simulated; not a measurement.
{"series": "Crystals in Pnma with 4+4 Mg and 4 X in the primitive cell: Hall coefficients", "what_changes": "the element X, and at times its site or the structure's type", "about": "These values are gathered from the members' own records, and the series may have further members that aren't given here. A pair of members is compared in the methods that have both. The methods disagree on it if two put it in opposite orders, each by more than any stated margin, and it's otherwise too close to tell if one is within that margin. Signs are counted likewise. A percentage is null where the mean size is within the margin. Agreement between methods doesn't show that they're right.", "quantities": [{"quantity": "the mean weak-field Hall coefficient at 295 K, for equal mean free paths, in 1e-10 m³/C", "methods_and_checks": ["Plane-wave PAW DFT, on perfect crystals at zero pressure, some of which may really be disordered, or stable only at another pressure or temperature. The main method is r²SCAN. Every method takes the main one's 0 K lattice. The transport is semiclassical, and the scattering isn't calculated: all states are assumed to have equal paths. The mean is a third of the Hall tensor's trace, and is negative for electrons. Our Hall coefficients missed their lab check, which was fixed beforehand for equal paths. In 15 nonmagnetic compounds at room temperature, two of them silicides and none an aluminide, the main method's differed from the measured ones by a median 59%, with one sign wrong, and 5 of 14 elements' signs were wrong too. For equal times the compounds' differed by 57%, with no sign wrong. With the phonons' own scattering they differed by 39%, with no sign wrong, in the 14 that gave a value. Most of the measurements are of films or were read off figures, and three doubtful ones were left out. Other studies of three of our worst misses, which we looked for only afterwards, differ from those used by up to tenfold and lie nearer to ours, so these figures may overstate our errors up to twofold."], "members": [{"member": "Mg2Au (Pnma)", "note": "For a field along at least one axis, the Hall coefficient's sign depends on the scattering. In r²SCAN its bands' parts of the mean Hall coefficient for equal paths nearly cancel, so unequal scattering could change even its sign.", "r²SCAN": 0.384, "PBEsol": 0.428, "LAK": 0.394, "HSE06": 0.377, "r²SCAN with spin–orbit coupling": 0.816}, {"member": "Mg2Hg (Pnma)", "note": "The mean Hall coefficient's sign depends on the scattering: r²SCAN's for equal paths is the opposite of that for equal times, and so may be wrong. In r²SCAN its bands' parts of the mean Hall coefficient for equal paths nearly cancel, so unequal scattering could change even its sign.", "r²SCAN": -0.419, "PBEsol": -0.417, "LAK": -0.344, "HSE06": -0.491, "r²SCAN with spin–orbit coupling": -0.63}, {"member": "Mg2Pb (Pnma)", "note": "For a field along at least one axis, the Hall coefficient's sign depends on the scattering. In r²SCAN its bands' parts of the mean Hall coefficient for equal paths nearly cancel, so unequal scattering could change even its sign.", "r²SCAN": -4.0, "PBEsol": -4.77, "LAK": -3.98, "HSE06": -4.47, "r²SCAN with spin–orbit coupling": -7.47}], "agreement": {"margin": 0.05, "all methods": {"on_each_member's_sign": {"agree": 3, "disagree": 0}, "on_each_pair's_order": {"agree": 3, "disagree": 0}}, "PBEsol against r²SCAN": {"on_each_member's_sign": {"agree": 3, "disagree": 0}, "on_each_pair's_order": {"agree": 3, "disagree": 0}, "mean_difference": -0.241, "mean_absolute_difference_as_percent_of_the_mean_size": 17.0, "mean_absolute_difference_in_changes_between_members_as_percent_of_their_mean_size": 18.6}, "LAK against r²SCAN": {"on_each_member's_sign": {"agree": 3, "disagree": 0}, "on_each_pair's_order": {"agree": 3, "disagree": 0}, "mean_difference": 0.035, "mean_absolute_difference_as_percent_of_the_mean_size": 2.2, "mean_absolute_difference_in_changes_between_members_as_percent_of_their_mean_size": 1.5}, "HSE06 against r²SCAN": {"on_each_member's_sign": {"agree": 3, "disagree": 0}, "on_each_pair's_order": {"agree": 3, "disagree": 0}, "mean_difference": -0.183, "mean_absolute_difference_as_percent_of_the_mean_size": 11.4, "mean_absolute_difference_in_changes_between_members_as_percent_of_their_mean_size": 10.6}, "r²SCAN with spin–orbit coupling against r²SCAN": {"on_each_member's_sign": {"agree": 3, "disagree": 0}, "on_each_pair's_order": {"agree": 3, "disagree": 0}, "mean_difference": -1.08, "mean_absolute_difference_as_percent_of_the_mean_size": 85.6, "mean_absolute_difference_in_changes_between_members_as_percent_of_their_mean_size": 89.0}}}, {"quantity": "the mean weak-field Hall coefficient at 295 K, for equal relaxation times, in 1e-10 m³/C", "methods_and_checks": ["Plane-wave PAW DFT, on perfect crystals at zero pressure, some of which may really be disordered, or stable only at another pressure or temperature. The main method is r²SCAN. Every method takes the main one's 0 K lattice. The transport is semiclassical, and the scattering isn't calculated: all states are assumed to have equal times. The mean is a third of the Hall tensor's trace, and is negative for electrons. Our Hall coefficients missed their lab check, which was fixed beforehand for equal paths. In 15 nonmagnetic compounds at room temperature, two of them silicides and none an aluminide, the main method's differed from the measured ones by a median 59%, with one sign wrong, and 5 of 14 elements' signs were wrong too. For equal times the compounds' differed by 57%, with no sign wrong. With the phonons' own scattering they differed by 39%, with no sign wrong, in the 14 that gave a value. Most of the measurements are of films or were read off figures, and three doubtful ones were left out. Other studies of three of our worst misses, which we looked for only afterwards, differ from those used by up to tenfold and lie nearer to ours, so these figures may overstate our errors up to twofold."], "members": [{"member": "Mg2Au (Pnma)", "note": "For a field along at least one axis, the Hall coefficient's sign depends on the scattering. In r²SCAN its bands' parts of the mean Hall coefficient for equal paths nearly cancel, so unequal scattering could change even its sign.", "r²SCAN": 0.592, "PBEsol": 0.612, "LAK": 0.568, "HSE06": 0.489, "r²SCAN with spin–orbit coupling": 0.773}, {"member": "Mg2Hg (Pnma)", "note": "The mean Hall coefficient's sign depends on the scattering: r²SCAN's for equal paths is the opposite of that for equal times, and so may be wrong. In r²SCAN its bands' parts of the mean Hall coefficient for equal paths nearly cancel, so unequal scattering could change even its sign.", "r²SCAN": 1.44, "PBEsol": 1.12, "LAK": 1.53, "HSE06": 1.29, "r²SCAN with spin–orbit coupling": 0.824}, {"member": "Mg2Pb (Pnma)", "note": "For a field along at least one axis, the Hall coefficient's sign depends on the scattering. In r²SCAN its bands' parts of the mean Hall coefficient for equal paths nearly cancel, so unequal scattering could change even its sign.", "r²SCAN": -9.78, "PBEsol": -8.12, "LAK": -7.67, "HSE06": -9.82, "r²SCAN with spin–orbit coupling": -13.5}], "agreement": {"margin": 0.05, "all methods": {"on_each_member's_sign": {"agree": 3, "disagree": 0}, "on_each_pair's_order": {"agree": 3, "disagree": 0}}, "PBEsol against r²SCAN": {"on_each_member's_sign": {"agree": 3, "disagree": 0}, "on_each_pair's_order": {"agree": 3, "disagree": 0}, "mean_difference": 0.453, "mean_absolute_difference_as_percent_of_the_mean_size": 16.9, "mean_absolute_difference_in_changes_between_members_as_percent_of_their_mean_size": 17.6}, "LAK against r²SCAN": {"on_each_member's_sign": {"agree": 3, "disagree": 0}, "on_each_pair's_order": {"agree": 3, "disagree": 0}, "mean_difference": 0.725, "mean_absolute_difference_as_percent_of_the_mean_size": 18.8, "mean_absolute_difference_in_changes_between_members_as_percent_of_their_mean_size": 19.0}, "HSE06 against r²SCAN": {"on_each_member's_sign": {"agree": 3, "disagree": 0}, "on_each_pair's_order": {"agree": 3, "disagree": 0}, "mean_difference": -0.0977, "mean_absolute_difference_as_percent_of_the_mean_size": 2.5, "mean_absolute_difference_in_changes_between_members_as_percent_of_their_mean_size": 1.0}, "r²SCAN with spin–orbit coupling against r²SCAN": {"on_each_member's_sign": {"agree": 3, "disagree": 0}, "on_each_pair's_order": {"agree": 3, "disagree": 0}, "mean_difference": -1.39, "mean_absolute_difference_as_percent_of_the_mean_size": 38.2, "mean_absolute_difference_in_changes_between_members_as_percent_of_their_mean_size": 34.8}}}, {"quantity": "the transverse magnetoresistance at 295 K, in 10 T and for a path of 10 nm, in %", "methods_and_checks": ["Plane-wave PAW DFT, on perfect crystals at zero pressure, some of which may really be disordered, or stable only at another pressure or temperature. The main method is r²SCAN. Every method takes the main one's 0 K lattice. The transport is semiclassical, and the scattering isn't calculated: all states are assumed to have equal paths. It's a mean over three axes at right angles, and has no lab check."], "members": [{"member": "Mg2Au (Pnma)", "r²SCAN": 4.0, "PBEsol": 4.1, "LAK": 4.0, "HSE06": 4.1, "r²SCAN with spin–orbit coupling": 4.5}, {"member": "Mg2Hg (Pnma)", "r²SCAN": 4.8, "PBEsol": 5.1, "LAK": 4.8, "HSE06": 5.0, "r²SCAN with spin–orbit coupling": 4.7}, {"member": "Mg2Pb (Pnma)", "r²SCAN": 3.1, "PBEsol": 3.6, "LAK": 3.3, "HSE06": 3.2, "r²SCAN with spin–orbit coupling": 2.2}], "agreement": {"margin": 0.01, "all methods": {"on_each_member's_sign": {"agree": 3, "disagree": 0}, "on_each_pair's_order": {"agree": 3, "disagree": 0}}, "PBEsol against r²SCAN": {"on_each_member's_sign": {"agree": 3, "disagree": 0}, "on_each_pair's_order": {"agree": 3, "disagree": 0}, "mean_difference": 0.3, "mean_absolute_difference_as_percent_of_the_mean_size": 7.6, "mean_absolute_difference_in_changes_between_members_as_percent_of_their_mean_size": 23.5}, "LAK against r²SCAN": {"on_each_member's_sign": {"agree": 3, "disagree": 0}, "on_each_pair's_order": {"agree": 3, "disagree": 0}, "mean_difference": 0.0667, "mean_absolute_difference_as_percent_of_the_mean_size": 1.7, "mean_absolute_difference_in_changes_between_members_as_percent_of_their_mean_size": 11.8}, "HSE06 against r²SCAN": {"on_each_member's_sign": {"agree": 3, "disagree": 0}, "on_each_pair's_order": {"agree": 3, "disagree": 0}, "mean_difference": 0.133, "mean_absolute_difference_as_percent_of_the_mean_size": 3.4, "mean_absolute_difference_in_changes_between_members_as_percent_of_their_mean_size": 5.9}, "r²SCAN with spin–orbit coupling against r²SCAN": {"on_each_member's_sign": {"agree": 3, "disagree": 0}, "on_each_pair's_order": {"agree": 3, "disagree": 0}, "mean_difference": -0.167, "mean_absolute_difference_as_percent_of_the_mean_size": 12.6, "mean_absolute_difference_in_changes_between_members_as_percent_of_their_mean_size": 82.4}}}]}